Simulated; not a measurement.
{"formula": "P", "space_group": "Cmce", "property": "optical response and colour of a metal", "method": {"name": "r²SCAN+rVV10", "program": "dft", "known_error": "In our tests on 21 metals, its reflectance near 633 nm missed the measured one by 4 percentage points in the median, but by 19 to 28 in copper, TiN and AuAl₂, and in an earlier test by 38 in VN."}, "notes": ["The spectrum is that of independent particles, without local fields or spin–orbit coupling. The free electrons' damping isn't calculated, but taken as 0.1 eV. The transitions between bands are smeared by 0.1 eV, and their lifetimes, which would smooth peaks and dips, are left out.", "A reflectance is a flat surface's at normal incidence, and the colour is that of its mirror reflection in daylight. They and ε are means over polarisations. The film is free-standing and has that mean ε, and the sunlight is AM1.5G. The sphere is far smaller than the wavelength, and a value for a range is a mean over photon energy.", "Local fields would change ε most for light polarised perpendicular to its layers."], "caution": "Some of these results are doubtful; see the notes after them.", "structure": {"cell": {"a": 3.302, "b": 10.695, "c": 4.467}, "sites": [["P", "8f", 0, 0.0991, 0.0851]], "relaxed_in": "r²SCAN+rVV10", "starting_structure": "a measured one from the Crystallography Open Database"}, "values": {"unscreened_plasma_energy_of_free_electrons_eV": null, "polarisation_of_plasmon_and_onset": "none, as they are those of the mean ε", "lowest_plasmon_eV": null, "interband_onset_eV": null, "reflectance_percent": {"450 nm": 38, "550 nm": 35, "633 nm": 36, "650 nm": 36}, "permittivity_at_633_nm": {"ε1": 15, "ε2": 3.1}, "interband_ε2": {"0.5 eV": 2.2, "0.75 eV": 1.6, "1 eV": 1.4, "1.25 eV": 1.4, "1.5 eV": 1.5, "2 eV": 3.6, "3 eV": 8.1, "5 eV": 16}, "colour_CIELAB": {"L*": 67, "a*": 1, "b*": -2, "C*": 3}, "sunlight_absorbed_by_an_opaque_piece_percent": 66, "daylight_through_a_10_nm_film_percent": 48, "width_of_hyperbolic_range_eV": 0.0, "absorption_of_a_small_sphere_in_water_um2_per_um3": {"400 to 700 nm": 4.0, "700 to 1350 nm": 0.71}, "mean_interband_ε2_from_800_to_2500_nm": 1.5}, "measured": ["The measured band gap is 0.287 eV, at 2 K, by photoluminescence, on a single crystal, taken here to be of the form with space group Cmce (Carré et al., arXiv:2010.15449, 2020).", "A measured gap includes the effects of vibrations and of spin–orbit coupling, which usually narrow it, and an optical one is lower again by the exciton's binding. Where the gap is indirect, a value that isn't said to be direct or indirect may be the lowest direct gap."], "ground_state": {"method": "r²SCAN+rVV10", "program": "dft", "energy_above_hull_meV_per_atom": 0, "magnetic_order": "none"}, "notes_on_the_results": {"notes": ["A gap has been measured in this crystal, though the bands that are used here have none. So it may really be no metal, and the results hold only for the calculated state.", "In this method it is a semimetal, whose few free carriers depend on how the Fermi level is smeared. Their plasma energy comes out about 0.3 eV (0.1 along a, 0.2 along b and 0.5 along c), which is too rough to count as a value, and the plasmon gets none either.", "Up to 8 eV, the mean ε₂ of the transitions between bands has local peaks of 20 at 4.8 eV and 18 at 5.5 eV. It is already over 1 at 0.3 eV, the lowest energy that is looked at, so no onset is given.", "At 633 nm, depending on the polarisation, it reflects 36% along a, 34% along b and 38% along c, a contrast of 3 points by the unrounded values.", "The absorption of a small sphere of it in water has no strong, clear peak between 0.5 and 5 eV, but rises to 27 μm² per μm³ by 5 eV. The sphere's plasmon needs ε₁ near −3.5 and a small ε₂.", "From 5.37 eV to 6.57 eV, ε₁ is negative for one polarisation and positive for another, and that is the widest of several such stretches. But to count as hyperbolic it has to be larger in size than ε₂ in both, and no such range is 0.05 eV wide. Within that stretch it comes nearest at 5.53 eV, where ε is −7.1 + 24i along a, 4.2 + 15i along b and −1.1 + 15i along c.", "The remaining notes are on the crystal's structure and ground state.", "The ground state's bands, in r²SCAN+rVV10, touch or overlap only slightly, and that functional can close a real gap."]}, "run_times": {"this_property": ["r²SCAN+rVV10 single point with independent-particle optics (4 atoms, 756 k-points, 24 empty bands): 5.0 min on 4 vCPUs (AMD EPYC)."]}}